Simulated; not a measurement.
{"formula": "Y3Mg3N", "space_group": "Fd-3m", "property": "relaxed structure and formation energy", "method": {"name": "r²SCAN", "program": "dft", "known_error": "On alloys and other crystals with few anions or none in our tests, it missed measured formation enthalpies by 0.05 eV per atom and volumes by 1.5% on average. Its competing phases and elements may have used any of our builds. Put on one zero, their energies agreed within 0.13 meV per atom in nine of ten, but about one magnetic run in fifty ended in another state."}, "notes": ["A learned potential took the relaxation's first steps, and DFT finished it. No distortion of lower symmetry was looked for, except any that an order of spins or orbitals brings, so the crystal may be unstable against one.", "The hull is built from a list of measured and predicted phases of these elements, in the same method. Most of those were relaxed by a learned potential and then loosely by DFT, which in a few left the potential's cell as it was.", "In our tests the cohesive energies of 22 transition metals missed by 0.4 eV per atom on average, and a compound carries its elements' errors in proportion.", "The states at the Fermi level are averaged over about 0.1 eV.", "A label such as Mg1 counts that element's sites, in the structure's order.", "The formation energy is relative to hcp Y (ferromagnetic in r²SCAN, unlike the real metal; the moments lower that metal by about 40 meV per Y atom), hcp Mg and N₂ molecules.", "Our list of phases has no other structure of this formula, so none was compared."], "values": {"formation_energy_eV_per_atom": -0.577, "energy_above_hull_meV_per_atom": 61, "cohesive_energy_eV_per_atom": 3.76, "band_gap_eV": 0.0, "states_at_fermi_level_per_eV_per_atom": 0.49, "unenhanced_sommerfeld_coefficient_mJ_per_K2_per_mol_of_atoms": 1.16, "density_g_per_cm3": 3.73, "volume_Å3_per_atom": 22.47, "magnetic_order": "none", "dimensions_of_bonding": 3, "is_polar": false, "nearest_neighbours_Å": {"Y–N": 2.52, "Mg–Mg": 2.92}, "neighbours": {"Y": "2 N at 2.52 Å (145° apart), 6 Mg (2 at 3.28, 2 at 3.58 and 2 at 3.61 Å) and 8 Y (4 at 3.47 and 4 at 3.66 Å)", "Mg1": "6 Mg at 2.92 Å and 6 Y at 3.58 Å [icosahedron]", "Mg2": "6 Mg (3 at 2.92 and 3 at 3.07 Å) and 6 Y (3 at 3.28 and 3 at 3.61 Å)", "N": "6 Y at 2.52 Å [NY₆ octahedron, angles 87 to 93°]"}, "lowest_mixture_of_other_formulas": [{"formula": "YMg2", "space_group": "P6_3/mmc", "share_of_atoms": 0.429, "formation_energy_eV_per_atom": -0.108, "structure_is_from": "the Materials Project"}, {"formula": "YMg", "space_group": "Pm-3m", "share_of_atoms": 0.286, "formation_energy_eV_per_atom": -0.112, "structure_is_from": "the Materials Project"}, {"formula": "YN", "space_group": "Fm-3m", "share_of_atoms": 0.286, "formation_energy_eV_per_atom": -1.959, "structure_is_from": "the Materials Project"}], "energy_above_that_mixture_meV_per_atom": 61}, "structure": {"origin_choice": 2, "cell": {"a": 13.602}, "sites": [["Y", "48f", 0.4448, 0.125, 0.125], ["Mg", "16c", 0, 0, 0], ["Mg", "32e", 0.2047, 0.2047, 0.2047], ["N", "16d", 0.5, 0.5, 0.5]], "relaxed_in": "r²SCAN", "before_relaxation": {"source": "a calculated one from the Alexandria database", "space_group": "Fd-3m", "origin_choice": 2, "cell": {"a": 13.619}, "sites": [["Y", "48f", 0.4447, 0.125, 0.125], ["Mg", "16c", 0, 0, 0], ["Mg", "32e", 0.2055, 0.2055, 0.2055], ["N", "16d", 0.5, 0.5, 0.5]]}}, "notes_on_the_results": {"notes": ["No lower state came from starting with parallel or opposed spins."]}, "run_times": {"relaxation_and_ground_state": ["The learned potential PET-MAD, first guess at the structure, which DFT may not use (28 atoms): 14 s on 4 vCPUs (Intel Xeon).", "r²SCAN single point, 2 runs (28 atoms): 18 s (4×4×4 k-mesh, light settings) and 27 s (16 k-points, spin-polarised) on 4 vCPUs (AMD EPYC).", "r²SCAN single point, 11 runs: from 8 s (28 atoms, 5×5×5 k-mesh) to 68 s (56 atoms, 32 k-points, spin-polarised, light settings) on 16 vCPUs (AMD EPYC), summing to 4.2 min.", "r²SCAN relaxation (28 atoms, 4×4×4 k-mesh, 4 steps): 12 s on 16 vCPUs (AMD EPYC).", "r²SCAN single point with band energies (28 atoms, 4×4×4 k-mesh, bands at 32 k-points): 15 s on 16 vCPUs (AMD EPYC).", "Together these used 78 vCPU-minutes."]}}